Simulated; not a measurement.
{"formula": "SrIrF6", "space_group": "Fm-3m", "property": "magnetic ground state among collinear orders", "method": {"name": "r²SCAN", "program": "The DFT code, and the DFT code for spin–orbit coupling, in r²SCAN's locally collinear form", "known_error": "On insulators without a U in our tests, it told rightly whether a magnet has a net moment or is an antiferromagnet in 124 of 135, missed measured ordered moments by 0.4 μB on average, and gave an order to 9 of 22 that really have none. Its competing phases and elements may have used one too. Put on one zero, their energies agreed within 0.13 meV per atom in nine of ten, but about one magnetic run in fifty ended in another state."}, "notes": ["The moments are spins alone, and a site's is that within a sphere whose radius is about 0.4 of its atom's shortest bond. That holds only a third to three quarters of a 4d or 5d ion's spin.", "The values with spin–orbit coupling rest on a further run, with no atom moved and the spins started along c. All the others leave it out."], "caution": "Some of these results are doubtful; see the notes after them.", "structure": {"cell": {"a": 8.681}, "sites": [["Sr", "4a", 0, 0, 0], ["Ir", "4b", 0.5, 0.5, 0.5], ["F", "24e", 0.2766, 0, 0]], "relaxed_in": "r²SCAN", "starting_structure": "a calculated one from the Alexandria database"}, "values": {"magnetic_order": "ferromagnetic", "kind_of_order_is_decided_in_this_method": false, "net_moment_μB_per_formula_unit": 1.0, "magnetisation_T": 0.071, "site_moments_μB": {"Ir": 0.52, "F": [0.06, -0.01]}, "with_spin_orbit": {"sizes_of_spin_moments_μB": {"Ir": 0.0}, "net_spin_moment_μB_per_formula_unit": 0.01}, "without_it_on_the_same_k_points": {"sizes_of_spin_moments_μB": {"Ir": 0.52}, "net_spin_moment_μB_per_formula_unit": 1.0}, "list_of_orders_from_another_structure_or_filling": [{"order": "spins opposed in half of the Ir–Ir pairs at 6.13 Å", "energy_meV_per_magnetic_atom": -144}, {"order": "spins opposed in 7/12 of the Ir–Ir pairs at 6.13 Å", "energy_meV_per_magnetic_atom": -144}, {"order": "spins opposed in 2/3 of the Ir–Ir pairs at 6.13 Å", "energy_meV_per_magnetic_atom": -99}, {"order": "parallel spins", "energy_meV_per_magnetic_atom": 0}]}, "ground_state": {"method": "r²SCAN", "program": "The DFT code, and the DFT code for spin–orbit coupling, in r²SCAN's locally collinear form", "energy_above_hull_meV_per_atom": 47}, "notes_on_the_results": {"notes": ["By their coarse meshes of k-points, the list's energies can be several meV off.", "The crystal lies 47 meV per atom above another structure of this formula, one built by analogy with a form of BaIrF₆, in space group P-1.", "The magnetic order is undecided, since the lowest states are too close to rank with confidence. One of them has opposed spins and no net moment, and the values are for another.", "This is the lowest state found from nine collinear starts. The list's distances and energies, per Ir, are from rougher runs with fewer k-points, on the structure to which parallel spins first relaxed. With the two compared states relaxed and with the full k-points, the best other state lies within 0.1 meV per Ir of it. The gap depends on the order: in r²SCAN and on the same k-points, another state, with opposed spins and no net moment, has a gap that is 0.07 eV wider. The list leaves out the state without moments, which lies at +153. In the list, the state at 0 is a metal.", "Parallel spins gain 149 meV per Ir on leaving the crystal's symmetry, under which the electrons share a degenerate level's orbitals equally. That comes from filling some of those orbitals rather than others, together with the distortion, and mostly from the filling if the atoms hardly move.", "A distortion to a lower symmetry shifts atoms by up to 0.04 Å, which is averaged out in the structure that is given. Before that averaging, Ir has 6 F (4 at 1.92 and 2 at 1.97 Å).", "The list is from before parallel spins gained 149 meV per Ir, so its differences hold much of that gain, and aren't couplings of the spins.", "Without a U, the gap in r²SCAN of a compound with moments on an open d shell can be several times too narrow.", "In a run with spin–orbit coupling, the spin density nearly cancels within each atom and over the cell, but it doesn't vanish. The magnetic orders were compared without the coupling, which can change which is lowest.", "The two runs' gaps are 0.68 eV with the coupling and 0.46 eV without it, and the gap that is given adds that change to the ground state's own.", "With spin–orbit coupling, Ir's spin density can point many ways within each atom, and r²SCAN has no unique form for that. The run with it takes the locally collinear form, which follows the spin's direction at each point. The gap and Ir's spin can depend strongly on that choice, and on the code. The projected form, which is the DFT code's default and takes only the spin along one axis, tends to give narrower gaps, and the multicollinear form wider ones. None is known to be the most accurate.", "The integral of the spin density's size, whatever its direction, is 1.08 μB per formula unit with the coupling and 1.08 without it."]}}